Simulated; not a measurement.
{"step": "cyclo[C(C(C)(CH3))CHCHC(CH2)CHCH]* + O* → cyclo[C(C(C)(CH2))CHCHC(CH2)CHCH]* + OH*", "face": "Ru(0001)", "about": "Part of a network of reactions for the thermal atomic layer deposition of Ru on itself. The slab was cut from the crystal at rev-vdW-DF2's lattice (a = 2.711, c = 4.276 Å), and is 6.4 Å thick, with its lowest 50% of atoms held. In rev-vdW-DF2's tests of this slab with Cl, CO and an adatom, a finer k-mesh than the energies' moved an energy of adsorption by up to 0.01 eV (0.5%), a wider cell (where the site was the same) by 0.01 eV (0.6%), and more held layers by 0.07 eV (3.3%), where the percentages are of those energies' mean size.", "method": "Plane-wave PAW DFT in our DFT code. rev-vdW-DF2 made the structures and vibrations, from starts that learned potentials proposed, and r²SCAN+rVV10, optB88-vdW and RPBE are single points on those structures. optB88-vdW is close kin to rev-vdW-DF2, so their agreement shows little, and RPBE has no dispersion, so it binds large fragments too weakly. A star marks what is adsorbed. Each fragment is alone in its cell on a clean face, where a film that grows is crowded and rough. Energies are electronic, with no zero-point energy unless they say so. The slab is Ru100, with its lowest 50 atoms held, in a cell of 1.59 nm² by 25 Å, with a dipole correction. Its k-mesh is 2×2 shifted for structures and 3×3 shifted for energies, which are extrapolated from a Gaussian smearing of 0.2 eV. Each energy had a search for lower electronic states. rev-vdW-DF2's also tested for a magnet, and the other methods have spin only where it found one. Wavenumbers are with the slab held still, so by the reduced mass the stretch of a bond to one of its atoms is too low, by up to about half where that atom is much the lighter. Reactants and products are each at their lowest found, and apart, from runs that aren't among those timed here. Atoms count as bonded within 1.22 times the sum of their covalent radii plus 0.1 Å, and hollows of different stacking aren't told apart.", "search": "The learned potential PET-MAD began 18 scans and 40 guesses with the bonds half made, and refined the lowest, which it also tried at 24 other places. Another learned potential climbed from 32 copies of the lowest tops. DFT tried 3 of the lowest paths, and a lower one may exist. Moves between sites and conformers are taken to be faster than the step. One calculator jumped between all these structures, which is the likely cause of any warning on its trajectory's energy.", "known_errors": ["Against 15 barriers of small molecules on Ru, Rh, Ir and NiAl, derived from measurements (three are those of functionals that match molecular beams, one of them RPBE), the mean absolute error was 0.41 eV (46% of the mean size) in rev-vdW-DF2, 0.50 (55%) in r²SCAN+rVV10, 0.35 (39%) in optB88-vdW and 0.16 (18%) in RPBE. On average rev-vdW-DF2 put the 7 from the gas 0.56 eV (77%) too low, the 5 splittings on the surface 0.29 eV (31%) too low and the 3 recombinations 0.28 eV (22%) too high. In rev-vdW-DF2, 29 differences between them of over 0.2 eV (0.87 on average) were 58% off, and 86% had the right sign. So rev-vdW-DF2 missed our pass mark (0.2 eV and 25%, with differences under 50% off and 85% right in sign). RPBE met it. Trends between faces are barely tested. No measured case had a halogen, a precursor or a large ligand, or was on Mo or a silicide.", "A random 162 steps were searched again on PET-MAD alone, about three times as hard and from another seed. In rev-vdW-DF2 its top was over 0.1 eV lower (about 14% of a typical barrier) in 24, and that much higher in 11. Only 10 of the lower ones were converged saddles that lead to the products, and those were at most 0.5 eV lower.", "As a test of the program alone, VASP made r²SCAN+rVV10 single points on the same structures for 1099 steps of smaller fragments without spin. Its barriers differed from our DFT code's by a mean 0.004 eV (0.6% of their mean size), and by at most 0.03."], "outcome": "The top is a saddle that was converged on DFT's forces, with a negative curvature along its mode. DFT relaxations from its two sides gave the structures before and after it. Those could stop at 0.05 eV/Å, so either may be a shelf and no true minimum.", "top_above_the_reactants_eV": {"rev-vdW-DF2": 1.53, "r²SCAN+rVV10": 1.68, "optB88-vdW": 1.55, "RPBE": 1.59, "range": "0.15 eV, 9% of their mean size (0.15 eV without RPBE)"}, "reaction_energy_eV": {"rev-vdW-DF2": 0.77, "r²SCAN+rVV10": 0.82, "optB88-vdW": 0.81, "RPBE": 0.91, "range": "0.14 eV, 17% of their mean size (0.05 eV without RPBE)", "signs": "agree"}, "rates": {"about": "By transition-state theory, at kT/h over the highest in free energy of the top and the two sides, with no tunnelling, diffusion or count of equivalent paths. Where two fragments meet, a constant is per site, and is to be multiplied by both coverages. The adsorbate's atoms vibrate harmonically on a rigid slab, with imaginary modes and those under 50 cm⁻¹ raised to that, which understates the entropy of what is loosely bound.", "°C": [200, 300, 400], "forward": {"rev-vdW-DF2_zero_point_change_to_the_top_eV": -0.15, "rev-vdW-DF2_prefactor_over_the_top_at_300_°C_per_s": "4.7e+12", "log10_rate_constant_per_s": {"rev-vdW-DF2": [-2.1, 0.5, 2.4], "r²SCAN+rVV10": [-3.7, -0.8, 1.2], "optB88-vdW": [-2.3, 0.4, 2.3], "RPBE": [-2.7, 0.0, 1.9], "range": [1.6, 1.3, 1.2], "range_without_RPBE": [1.6, 1.3, 1.2]}}, "backward": {"rev-vdW-DF2_zero_point_change_to_the_top_eV": -0.11, "rev-vdW-DF2_prefactor_over_the_top_at_300_°C_per_s": "6.8e+12", "log10_rate_constant_per_s": {"rev-vdW-DF2": [5.9, 7.1, 8.0], "r²SCAN+rVV10": [4.8, 6.3, 7.2], "optB88-vdW": [6.2, 7.3, 8.2], "RPBE": [6.8, 7.9, 8.6], "range": [2.0, 1.6, 1.4], "range_without_RPBE": [1.4, 1.0, 1.0]}}}, "in_rev-vdW-DF2": {"apart": {"cyclo[C(C(C)(CH3))CHCHC(CH2)CHCH]*": "C to 3 Ru; C to 1 Ru (×8)", "O*": "O to 3 Ru", "cyclo[C(C(C)(CH2))CHCHC(CH2)CHCH]*": "C to 3 Ru; C to 1 Ru (×9)", "OH*": "O to 3 Ru"}, "along_the_path": {"before": {"eV_against_the_top_on_the_structures_mesh": -1.17, "parting_C3–H5_Å": 1.1, "forming_H5–O20_Å": 2.51, "bonded": "C to 3 Ru; C to 1 Ru (×8); O to 3 Ru"}, "top": {"eV_against_the_top_on_the_structures_mesh": 0.0, "parting_C3–H5_Å": 1.61, "forming_H5–O20_Å": 1.09, "bonded": "C to 3 Ru; C to 1 Ru (×8); O to 3 Ru"}, "after": {"eV_against_the_top_on_the_structures_mesh": -0.03, "parting_C3–H5_Å": 2.04, "forming_H5–O20_Å": 1.0, "bonded": "C to 3 Ru; C to 1 Ru (×8); O to 3 Ru"}}, "at_the_top": {"bonds_to_the_slab_Å": {"C1–Ru(s)": [1.99, 2.04, 2.07], "C2–Ru(s)": [2.29], "C7–Ru(s)": [2.38], "C8–Ru(s)": [2.26], "C10–Ru(s)": [2.29], "C12–Ru(s)": [2.21], "C13–Ru(s)": [2.24], "C16–Ru(s)": [2.32], "C18–Ru(s)": [2.19], "O20–Ru(s)": [2.11, 2.13, 2.31]}, "own_bonds_Å": {"C1–C2": 1.47, "C2–C3": 1.41, "C2–C7": 1.48, "C7–C8": 1.46, "C8–C10": 1.42, "C10–C12": 1.46, "C12–C13": 1.43, "C12–C16": 1.46, "C7–C18": 1.45, "C16–C18": 1.42}, "bader_charge_e": -1.57, "bader_charges_e": {"C1": -0.52, "C2": -0.04, "C3": -0.15, "C7": -0.07, "C8": -0.1, "C10": -0.1, "C12": -0.07, "C13": -0.15, "C16": -0.11, "C18": -0.1, "O20": -1.01}, "work_function_eV": {"clean": 5.29, "with_it": 4.55}, "d_band_centre_of_the_bonded_atoms_when_clean_eV": -1.46, "largest_move_of_a_slab_atom_Å": 0.13, "wavenumbers_cm-1": "514i 88 100 163 204 238 256 283 302 314 340 349 400 445 449 469 500 534 544 556 571 589 621 639 694 710 752 779 799 836 863 897 918 939 953 956 1034 1041 1062 1116 1189 1225 1238 1271 1293 1359 1375 1388 1411 1416 1458 1610 2995 2999 3015 3046 3070 3073 3082 3109", "structure_Å": "C1 0.00 0.00 1.28; C2 0.04 1.09 2.27; C3 1.13 1.40 3.11; H4 0.94 2.01 3.99; H5 1.98 2.49 2.30; H6 1.92 0.65 3.19; C7 -1.14 1.97 2.15; C8 -1.04 3.43 2.26; H9 -0.09 3.85 2.61; C10 -2.20 4.24 2.23; H11 -2.12 5.28 2.58; C12 -3.54 3.65 2.16; C13 -4.72 4.45 2.21; H14 -4.63 5.50 2.52; H15 -5.65 3.97 2.53; C16 -3.63 2.20 2.14; H17 -4.59 1.75 2.44; C18 -2.46 1.38 2.20; H19 -2.55 0.35 2.55; O20 2.50 3.09 1.55; Ru(s) -1.46 -0.78 0.09; Ru(s) 1.38 -0.78 0.08; Ru(s) -0.07 1.66 0.05; Ru(s) -1.38 4.03 0.10; Ru(s) -4.17 4.01 0.08; Ru(s) -2.82 1.59 0.05; Ru(s) 1.35 3.96 0.01; Ru(s) 2.70 1.68 -0.02; Ru(s) 4.01 3.95 0.02"}}, "notes": ["Whatever has over nine atoms other than H is in a wider cell than the rest. Each energy is taken against its own cell's clean slab."], "run_times": ["a search for a fragment's poses with the learned potential PET-MAD (119 atoms): 949 s on 16 vCPUs (AMD EPYC).", "a search for a step's saddles with the learned potential PET-MAD (120 atoms): 1,246 s on 16 vCPUs (AMD EPYC).", "rev-vdW-DF2 search for a saddle and its ends in our DFT code, with the learned potential PET-MAD choosing the steps (120 atoms): 1,896 s on 16 vCPUs (AMD EPYC).", "rev-vdW-DF2 relaxation of a slab in our DFT code (100 atoms): 82 s on 16 vCPUs (AMD EPYC).", "rev-vdW-DF2 single point on a slab in our DFT code, with a search for lower electronic states, 2 runs (100 atoms): 47 to 779 s each on 16 vCPUs (AMD EPYC).", "r²SCAN+rVV10 single point on a slab in our DFT code, with a search for lower electronic states, 2 runs (100 to 120 atoms): 266 to 452 s each on 16 vCPUs (AMD EPYC).", "optB88-vdW single point on a slab in our DFT code, with a search for lower electronic states, 2 runs (100 to 120 atoms): 78 to 146 s each on 16 vCPUs (AMD EPYC).", "RPBE single point on a slab in our DFT code, with a search for lower electronic states, 2 runs (100 to 120 atoms): 54 to 138 s each on 16 vCPUs (AMD EPYC).", "searches for saddles and their ends with a learned potential, and not DFT (120 atoms): 15 s on one shared H100.", "a run of our DFT code that needed more memory (120 atoms): 1,138 s on 16 vCPUs (AMD EPYC).", "rev-vdW-DF2 single point on a slab in our DFT code, with a search for lower electronic states (120 atoms): 485 s on 32 vCPUs (AMD EPYC).", "rev-vdW-DF2 force constants of an adsorbate by finite differences in our DFT code, 4 runs (120 atoms): 1,233 to 1,660 s each on 16 vCPUs (AMD EPYC)."]}